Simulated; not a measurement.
{"formula": "Ba3CaP2Cl2", "space_group": "Cm", "property": "refractive index and optical absorption", "method": {"name": "r²SCAN+rVV10 by independent particles, moved to HSE06's gap, without excitons, local fields, phonons or spin–orbit coupling", "program": "dft", "known_error": "In our tests on 54 crystals with direct gaps over 1.2 eV, it missed the refractive index measured below the gap by 3% on average, while Abbe numbers were about a quarter too high, and absorption near the edge was often only half the measured."}, "notes": ["The onsets share the error of HSE06's gap. In our tests on 150 semiconductors to which it gave 1 to 4 eV, HSE06 missed the measured gap by 0.3 eV on average, and was up to about 1 eV too narrow in ionic ones.", "Coordinates of k are in the reciprocal axes of the conventional cell.", "The remaining notes are on the crystal's structure and ground state.", "The gap in r²SCAN+rVV10 is typically 20 to 30% too narrow, by our tests."], "caution": "Some of these results are doubtful; see the notes after them.", "values": {"refractive_index_at_long_wavelengths": 2.31, "electronic_permittivity": 5.32, "refractive_index_at_589_nm": 2.73, "refractive_index_at_589_nm_by_polarisation": {"perpendicular to the bc plane": 2.65, "along b": 2.76, "along c": 2.79}, "birefringence_at_long_wavelengths": 0.027, "birefringence_at_589_nm": 0.133, "abbe_number": null, "onset_of_direct_absorption_at_1_per_μm_eV": 1.97, "onset_above_band_gap_eV": 0.07, "onset_of_direct_absorption_at_10_per_μm_eV": 2.43, "direct_absorption_at_589_nm_per_μm": 3.6, "efficiency_of_an_ideal_solar_cell_0.5_μm_thick_by_direct_absorption_percent": 22.3}, "structure": {"cell": {"a": 14.813, "b": 4.525, "c": 7.845, "beta": 100.26}, "sites": [["Ba", "2a", 0, 0, 0], ["Ba", "2a", 0.2362, 0, 0.7437], ["Ba", "2a", 0.5067, 0, 0.4953], ["Ca", "2a", 0.7155, 0, 0.233], ["P", "2a", 0.1254, 0, 0.3619], ["P", "2a", 0.6191, 0, 0.8784], ["Cl", "2a", 0.3574, 0, 0.1351], ["Cl", "2a", 0.8637, 0, 0.5932]], "relaxed_in": "r²SCAN+rVV10", "starting_structure": "a calculated one, made by putting other elements into a structure from the Materials Project or the Crystallography Open Database and relaxing it with the learned potential PET-OMat"}, "ground_state": {"method": "r²SCAN+rVV10", "program": "dft", "energy_above_hull_meV_per_atom": 31, "magnetic_order": "none"}, "notes_on_the_results": {"notes": ["Every transition is moved up by 0.51 eV, which makes the least direct gap 1.95 eV, as in HSE06. The band gap in HSE06 is 1.91 eV, and without phonons nothing is absorbed between the two.", "The transition across r²SCAN+rVV10's least direct gap, at the zone-boundary point k = (0.5, 0.5, −0.5), is weak: its Kane energy 2|p|²/m is 0.34 eV, as a mean over polarisations. No transition at that point up to 3.0 eV higher has a mean Kane energy of 1 eV.", "Some polarisation reaches 1 per μm at 1.95 eV, and at 2.16 eV all of them do, a spread of 0.20 eV. The first polarisation lies along c and the last perpendicular to the bc plane, 90° apart.", "Up to 9 eV, the mean ε₂, smoothed by 0.1 eV, has 5 peaks, of which the lowest in energy and the most prominent are 3.9 at 3.1 eV, 4.7 at 4.3 eV, 4.8 at 4.9 eV and 5.5 at 5.7 eV.", "Light of 589 nm lies above the direct gap, so the index there is the real part of a complex one, which we haven't tested and which can change fast with the wavelength. The mean index rises by 0.0342 from 656 to 486 nm, for an Abbe number of 50.7, which doesn't count, since the crystal absorbs at or near those wavelengths.", "Sunlight (AM1.5G) offers 16.8 mA/cm² above the band gap of 1.91 eV, of which a film 500 nm thick on a mirror, with no reflection at its front, absorbs 15.1. With only the radiative loss of a perfect absorber with that gap, a film's efficiency would be 22.3%."]}, "run_times": {"this_property": ["HSE06 single point with band energies (8 atoms, 72 k-points, bands at 5 k-points): 23 s on 16 vCPUs (AMD EPYC).", "r²SCAN+rVV10 single point with independent-particle optics (8 atoms, 72 k-points, 36-point k-mesh for the optics, 98 bands, k·p interpolation between the k-points): 75 s on 4 vCPUs (Intel Xeon).", "r²SCAN+rVV10 single point with independent-particle optics (8 atoms, 72 k-points, 1 k-point for the optics, 34 empty bands): 48 s on 4 vCPUs (Intel Xeon).", "Together these used 14 vCPU-minutes."]}}